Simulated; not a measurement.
{"material": "amorphous SiO₂/largely crystalline HfO₂ with an oxide layer of 50% Dy and 50% Y", "family": "dipole layers between amorphous silica and largely crystalline hafnia", "design": {"dopant": "Dy", "codopant": "Y", "share": 50}, "added_cations_1e14_per_cm2": {"Dy": 3.63, "Y": 3.63}, "method": "Learned potentials made this structure. NEP89 quenched the two films, and PET-MAD relaxed them, and then, with every mass set to 25 u, melted the middle of the stack at 5000 K, held it at 3200 K for 4.5 ps, cooled it to 1400 K in 9 ps and then to 100 K, and relaxed it. r²SCAN in our DFT code at 500 eV (PAW, Γ point, dipole correction) then relaxed it for up to 12 steps, towards 0.12 eV/Å. Atoms tagged 0 stayed where the potentials put them, and those tagged 2 moved as one body. The undoped stacks' and crystalline oxides' values were calculated beforehand in our DFT code, with the same PAW files. A threshold shift is the vacuum step of a blank, which is the same stack with a layer of HfO₂, less this stack's. The learned potential is poor for open 4f shells, so it melted Y in place of Dy, and only the DFT relaxation tells the two apart. There Dy is trivalent, with its 4f electrons held in the core, so their levels are left out of the gap.", "check_against_measurements": "This method missed its check: for six elements, differences between mean shifts were 0.32 V off, where 0.25 was allowed and predicting no change gives 0.44. That supports a large change's direction, and not its size. The other quantities are unchecked. Measured with Dy alone, in other stacks: about −0.25 V from a 1 nm cap, of which an unknown share reached the interface (Van Elshocht et al., Journal of Vacuum Science and Technology B 27, 209, 2009). Measured with Y alone, in other stacks: −0.14 V for 0.1 nm of its oxide, and −0.22 V for 0.7 nm (Zheng et al., IEEE Transactions on Electron Devices, 2022).", "limits": "There is no silicon channel, gate metal or fixed charge, and the layer was put at the interface by hand. The potentials have no explicit long-range electrostatics. PET-MAD's energies favour large dipoles more than r²SCAN's do, so it probably exaggerates differences between layers. The slab's free faces can set its gap. The melt's height is fixed by an assumed volume for each oxide, which the added thickness mostly repeats.", "note": "This is one small glass. Its step scatters from glass to glass by 0.6 to 1.2 V, depending on the layer, so only the mean of many is a prediction. A state's shares are as our DFT code divides it among the atoms, and another division would give other shares.", "caution": "Some of these results are doubtful; see the notes after them.", "zero_of_the_shifts": "The blank only adds HfO₂ to HfO₂, which should shift nothing, yet its vacuum step lies 0.26 ± 0.05 V from that of the stack with no layer, for an unknown cause. So the zero of these shifts is unsure by about that much, and those from the blank were mostly more negative than the measured ones.", "threshold_shift_of_all_cells_V": {"mean": -0.301, "standard_error": 0.07, "cells": 128, "mean_from_the_stack_with_no_layer": -0.036}, "r2SCAN": {"vacuum_step_hafnia_less_silica_eV": -0.409, "slab_gap_eV": 3.894, "highest_filled_state_shares": {"O": 0.95, "Si": 0.0, "Hf": 0.04, "Dy": 0.01, "Y": 0.0}, "lowest_empty_state_shares": {"O": 0.57, "Si": 0.06, "Hf": 0.26, "Dy": 0.05, "Y": 0.06}, "threshold_shift_V": -0.943, "largest_force_left_eV_per_angstrom": 0.091, "dopants": {"Dy": {"effective_coordination_number": 5.02, "oxygen_bond_angstrom": 2.256, "share_of_its_oxygens_on_Si": 0.5, "share_of_its_oxygens_on_Hf": 0.6}, "Y": {"effective_coordination_number": 5.33, "oxygen_bond_angstrom": 2.271, "share_of_its_oxygens_on_Si": 0.76, "share_of_its_oxygens_on_Hf": 0.33}}, "Si_O_Si_bridges": 39, "oxygens_on_one_Si": 18, "O_O_bonds": 0}, "structure_from_the_learned_potentials": {"cell_angstrom": [10.5, 10.5, 29.0], "elements": "O O O O Si O O Si O Si O Si O O O O O Si Si O O Si Si Si O Si O O O Si O O O Si Si O O O Si O Si O O Si O Si O O Si O O O O O Si O O O O O O Si O Si Si O O O Si O O Si O O Hf O O O O O Hf O Hf Hf O O O Hf Hf O Hf Hf O O Hf Hf O O O O O O O O O Hf O O Hf Hf O O O O O O O Hf O O O Hf Hf Hf O Hf Hf O O O Hf O O O Hf O O O Hf O Hf O Hf O Dy Y O Dy O O Dy O O Y Y O O O O O O Dy O Y", "tags": "11101010110011101010101001111111010100000111000000000001100111001111000111221212221211212222211111112212122121221211212111211122221221122111212211111111111111111111", "positions_angstrom": [[5.992, 7.746, 13.923], [8.112, 8.327, 9.872], [7.032, 2.736, 14.206], [5.884, 2.443, 5.571], [9.958, 7.546, 13.698], [0.564, 1.267, 5.486], [1.272, 9.989, 9.682], [8.22, 1.629, 8.371], [8.246, 5.86, 9.578], [4.372, 5.261, 10.372], [4.979, 0.571, 7.337], [3.121, 4.092, 7.754], [9.65, 10.106, 11.007], [1.411, 1.089, 14.517], [9.386, 7.747, 12.15], [8.508, 2.124, 5.332], [0.517, 1.838, 9.823], [9.2, 8.319, 5.949], [1.441, 8.54, 9.059], [8.0, 7.351, 5.343], [5.569, 0.389, 10.142], [5.835, 0.018, 8.59], [9.532, 8.479, 10.746], [1.862, 1.843, 8.849], [3.276, 1.653, 5.703], [4.362, 7.846, 9.062], [8.276, 1.91, 9.94], [3.394, 4.945, 9.127], [7.885, 4.059, 11.808], [4.706, 8.755, 14.186], [5.373, 1.607, 12.639], [9.534, 8.94, 14.488], [7.012, 6.582, 7.62], [7.313, 5.184, 10.776], [3.934, 6.487, 6.241], [2.94, 8.312, 9.625], [9.583, 1.3, 7.568], [5.411, 6.386, 5.547], [4.66, 1.943, 6.521], [0.157, 7.94, 5.299], [6.974, 6.236, 6.018], [10.101, 2.022, 12.723], [3.113, 1.83, 9.823], [5.438, 2.528, 13.94], [1.915, 0.639, 7.757], [9.534, 1.0, 5.965], [1.792, 3.168, 7.886], [2.84, 7.321, 5.382], [8.152, 7.243, 8.58], [7.395, 0.229, 8.183], [2.162, 9.77, 5.496], [4.149, 7.168, 7.683], [7.429, 4.682, 5.7], [3.195, 5.057, 6.466], [1.643, 8.293, 5.879], [2.164, 6.151, 17.668], [4.832, 6.874, 10.278], [9.048, 9.944, 5.697], [7.467, 2.858, 7.613], [5.834, 4.571, 10.282], [3.433, 5.059, 11.705], [0.489, 0.468, 10.663], [4.41, 3.12, 7.61], [1.981, 0.748, 6.112], [3.273, 4.179, 13.07], [0.216, 7.785, 9.851], [5.556, 8.885, 8.793], [1.002, 7.23, 13.717], [7.337, 3.072, 6.005], [9.196, 7.953, 7.552], [1.437, 8.235, 7.476], [1.124, 1.698, 13.057], [5.518, 0.771, 17.507], [0.59, 1.02, 19.464], [2.318, 0.745, 23.273], [0.565, 7.144, 23.697], [4.163, 5.868, 19.545], [2.321, 9.992, 21.689], [2.902, 0.846, 17.289], [5.818, 9.999, 21.685], [9.317, 0.746, 23.271], [5.818, 7.472, 21.886], [9.394, 10.22, 19.476], [5.818, 0.749, 23.269], [9.394, 4.432, 17.838], [4.071, 3.377, 20.098], [5.818, 2.222, 21.879], [4.191, 2.042, 18.524], [7.569, 8.586, 22.169], [7.568, 4.704, 23.642], [5.818, 5.998, 23.274], [0.569, 3.331, 22.171], [4.069, 4.703, 23.645], [0.418, 3.694, 19.982], [7.489, 9.306, 14.778], [10.225, 2.61, 18.426], [7.774, 9.045, 19.86], [7.506, 4.745, 15.891], [7.615, 7.808, 16.414], [2.594, 4.664, 14.457], [0.568, 4.701, 23.642], [9.318, 7.467, 21.876], [8.658, 1.371, 18.475], [7.571, 7.146, 23.696], [7.061, 6.152, 19.244], [7.569, 3.336, 22.168], [2.318, 7.464, 21.883], [2.621, 3.396, 17.955], [4.067, 8.584, 22.173], [9.203, 5.289, 19.672], [7.568, 9.954, 23.644], [0.566, 9.951, 23.639], [5.718, 3.368, 18.043], [2.318, 2.214, 21.881], [3.866, 0.564, 19.783], [2.421, 8.911, 18.068], [4.066, 7.144, 23.701], [5.756, 4.653, 19.604], [9.319, 2.218, 21.881], [5.252, 8.489, 18.053], [0.553, 8.89, 20.046], [0.739, 7.56, 18.273], [4.067, 3.335, 22.171], [4.251, 9.752, 16.981], [1.525, 0.523, 11.947], [2.12, 10.269, 19.517], [2.318, 5.995, 23.274], [5.817, 4.75, 21.687], [4.067, 1.894, 23.697], [4.069, 9.953, 23.646], [2.422, 4.97, 19.355], [7.567, 1.896, 23.694], [9.316, 9.995, 21.686], [8.961, 6.375, 14.319], [7.074, 7.917, 18.403], [9.319, 4.744, 21.685], [0.568, 1.893, 23.7], [0.677, 6.166, 19.745], [8.844, 6.103, 16.469], [0.187, 6.977, 16.329], [9.318, 5.997, 23.268], [7.689, 3.815, 20.093], [0.569, 8.581, 22.168], [2.32, 4.743, 21.69], [7.948, 1.751, 12.02], [6.31, 8.451, 11.7], [4.894, 4.029, 13.425], [6.946, 2.246, 16.602], [6.945, 6.37, 11.844], [2.452, 2.751, 12.783], [2.134, 6.6, 15.447], [4.338, 9.235, 12.675], [4.642, 2.26, 15.308], [2.404, 2.582, 15.915], [7.177, 5.092, 13.765], [5.434, 9.876, 15.176], [10.084, 9.462, 17.745], [9.162, 6.981, 18.4], [3.557, 8.318, 15.256], [8.118, 0.432, 15.7], [0.312, 2.164, 16.615], [10.275, 0.121, 15.907], [7.386, 9.933, 12.869], [3.869, 0.701, 11.437]]}, "structure_after_r2SCAN": {"cell_angstrom": [10.5, 10.5, 29.0], "elements": "O O O O Si O O Si O Si O Si O O O O O Si Si O O Si Si Si O Si O O O Si O O O Si Si O O O Si O Si O O Si O Si O O Si O O O O O Si O O O O O O Si O Si Si O O O Si O O Si O O Hf O O O O O Hf O Hf Hf O O O Hf Hf O Hf Hf O O Hf Hf O O O O O O O O O Hf O O Hf Hf O O O O O O O Hf O O O Hf Hf Hf O Hf Hf O O O Hf O O O Hf O O O Hf O Hf O Hf O Dy Y O Dy O O Dy O O Y Y O O O O O O Dy O Y", "tags": "11101010110011101010101001111111010100000111000000000001100111001111000111221212221211212222211111112212122121221211212111211122221221122111212211111111111111111111", "positions_angstrom": [[6.136, 8.121, 13.887], [8.103, 8.406, 9.816], [6.985, 3.178, 14.442], [5.884, 2.443, 5.571], [10.093, 7.941, 13.589], [0.564, 1.267, 5.486], [1.461, 9.972, 9.749], [8.22, 1.629, 8.371], [8.274, 5.923, 9.606], [4.443, 5.337, 10.33], [4.979, 0.571, 7.337], [3.121, 4.092, 7.754], [9.743, 10.188, 10.931], [1.632, 1.346, 14.462], [9.364, 7.926, 12.096], [8.508, 2.124, 5.332], [0.538, 1.818, 9.811], [9.2, 8.319, 5.949], [1.476, 8.525, 9.068], [8.0, 7.351, 5.343], [5.598, 0.394, 10.144], [5.835, 0.018, 8.59], [9.528, 8.586, 10.668], [1.862, 1.843, 8.849], [3.276, 1.653, 5.703], [4.366, 7.853, 9.053], [8.297, 1.969, 9.92], [3.46, 4.95, 9.107], [7.977, 4.253, 11.884], [4.87, 9.151, 14.126], [5.696, 2.011, 12.521], [9.681, 9.387, 14.28], [7.012, 6.582, 7.62], [7.334, 5.315, 10.836], [3.934, 6.487, 6.241], [2.912, 8.114, 9.654], [9.583, 1.3, 7.568], [5.411, 6.386, 5.547], [4.66, 1.943, 6.521], [0.157, 7.94, 5.299], [6.974, 6.236, 6.018], [10.196, 2.184, 12.786], [3.136, 1.877, 9.792], [5.502, 2.836, 13.897], [1.915, 0.639, 7.757], [9.534, 1.0, 5.965], [1.792, 3.168, 7.886], [2.84, 7.321, 5.382], [8.152, 7.243, 8.58], [7.395, 0.229, 8.183], [2.162, 9.77, 5.496], [4.149, 7.168, 7.683], [7.429, 4.682, 5.7], [3.195, 5.057, 6.466], [1.643, 8.293, 5.879], [2.398, 6.794, 17.471], [4.964, 6.912, 10.212], [9.048, 9.944, 5.697], [7.467, 2.858, 7.613], [5.895, 4.617, 10.329], [3.465, 5.274, 11.635], [0.631, 0.47, 10.672], [4.41, 3.12, 7.61], [1.981, 0.748, 6.112], [3.333, 4.452, 13.018], [0.183, 7.845, 9.794], [5.524, 8.916, 8.755], [1.143, 7.656, 13.51], [7.337, 3.072, 6.005], [9.196, 7.953, 7.552], [1.437, 8.235, 7.476], [1.25, 1.913, 13.01], [5.714, 1.564, 17.247], [0.93, 1.772, 19.328], [2.633, 1.588, 23.1], [0.88, 7.986, 23.524], [4.432, 6.619, 19.298], [2.636, 10.835, 21.516], [3.073, 1.487, 17.284], [6.134, 10.842, 21.512], [9.632, 1.589, 23.098], [6.133, 8.315, 21.713], [9.719, 11.002, 19.342], [6.133, 1.592, 23.096], [9.812, 5.126, 17.68], [4.313, 4.161, 19.896], [6.133, 3.065, 21.706], [4.409, 2.779, 18.351], [7.884, 9.429, 21.996], [7.884, 5.546, 23.469], [6.132, 6.841, 23.101], [0.884, 4.174, 21.998], [4.384, 5.546, 23.473], [0.702, 4.487, 19.836], [7.648, 9.764, 14.649], [10.732, 3.336, 18.212], [8.105, 9.82, 19.696], [7.805, 5.223, 15.918], [7.867, 8.375, 16.26], [2.626, 5.022, 14.354], [0.883, 5.544, 23.469], [9.634, 8.31, 21.703], [9.042, 2.177, 18.31], [7.886, 7.989, 23.523], [7.289, 6.89, 18.95], [7.884, 4.178, 21.995], [2.633, 8.307, 21.71], [2.613, 3.987, 17.836], [4.382, 9.427, 22.0], [9.548, 5.992, 19.51], [7.883, 10.796, 23.471], [0.882, 10.794, 23.467], [5.942, 4.094, 17.862], [2.633, 3.057, 21.708], [4.206, 1.309, 19.623], [2.748, 9.568, 17.933], [4.381, 7.987, 23.528], [6.022, 5.412, 19.411], [9.634, 3.06, 21.708], [5.614, 9.312, 17.863], [0.86, 9.676, 19.868], [1.04, 8.282, 18.102], [4.382, 4.178, 21.998], [4.494, 10.466, 16.815], [1.637, 0.694, 11.949], [2.453, 11.005, 19.32], [2.632, 6.838, 23.101], [6.132, 5.593, 21.514], [4.382, 2.737, 23.524], [4.384, 10.796, 23.473], [2.688, 5.709, 19.192], [7.882, 2.739, 23.522], [9.63, 10.838, 21.513], [9.174, 6.756, 14.289], [7.41, 8.674, 18.24], [9.634, 5.587, 21.512], [0.883, 2.736, 23.527], [1.017, 6.95, 19.607], [9.107, 6.689, 16.386], [0.42, 7.66, 16.166], [9.633, 6.84, 23.095], [7.983, 4.613, 19.906], [0.884, 9.424, 21.995], [2.635, 5.586, 21.517], [8.044, 1.96, 11.996], [6.393, 8.688, 11.632], [4.947, 4.343, 13.401], [7.434, 2.925, 16.704], [6.954, 6.542, 11.846], [2.509, 3.026, 12.687], [2.301, 7.081, 15.256], [4.478, 9.564, 12.601], [4.374, 2.355, 14.907], [2.475, 3.049, 15.743], [7.342, 5.418, 13.814], [5.62, 10.332, 15.014], [10.326, 10.151, 17.611], [9.467, 7.68, 18.274], [3.701, 8.794, 15.179], [8.251, 0.904, 15.542], [0.398, 2.746, 16.317], [10.386, 0.64, 15.705], [7.491, 10.246, 12.7], [4.049, 1.022, 11.493]]}, "notes_on_the_results": {"known_limit": "Where our DFT code holds a lanthanide's 4f shell in the core, it uses pslibrary's PAW files with an added f projector. That projector was set by agreement with VASP, so a repeat in VASP isn't wholly independent. "}, "run_times": ["melt and quench of 2 cells with the learned potential PET-MAD, 64 runs (164 atoms): 2,441 to 5,552 s each on 4 vCPUs (AMD EPYC, Intel Xeon).", "r²SCAN relaxation in our DFT code, 128 runs (164 atoms): 108 to 2,228 s each on 16 vCPUs (AMD EPYC, Intel Xeon).", "HSE06 single point in our DFT code, 4 runs (164 atoms): 458 to 1,429 s each on 16 vCPUs (AMD EPYC, Intel Xeon)."]}